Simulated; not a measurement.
{"formula": "Ni5O8", "space_group": "Imm2", "property": "band gap and magnetic moments under pressure", "method": {"name": "r²SCAN+U (U = 2.4 eV on Ni), from cells of slightly less and more volume with the shape and atoms relaxed, at 0 K", "program": "dft", "known_error": "In our tests of r²SCAN on nine mostly stiff crystals without moments, the gap's dE/d ln V was on average 1.0 eV from the measured one and its dE/dP 7 meV per GPa, though a soft crystal's error per GPa can be many times that, and those tests say nothing of a magnet's slopes."}, "notes": ["The remaining notes are on the crystal's structure and ground state.", "In our tests on oxides of divalent Mn or Ni, the gap in r²SCAN with a U was mostly too narrow, by up to 1.8 eV.", "r²SCAN+U can choose the wrong magnetic order, or give one to a crystal that really has none.", "With a U, an order of the d orbitals can distort a crystal far more than it really does."], "caution": "Some of these results are doubtful; see the notes after them.", "values": {"gap_slope_with_pressure_meV_per_GPa": 3.3, "gap_slope_with_log_volume_eV": -0.5, "least_direct_gap_slope_with_log_volume_eV": -1.16, "log_moment_slope_with_log_volume": 1.03, "hydrostatic_bulk_modulus_GPa": 152}, "structure": {"cell": {"a": 5.572, "b": 5.715, "c": 8.225}, "sites": [["Ni", "2a", 0, 0, 0], ["Ni", "4c", 0.2448, 0, 0.3738], ["Ni", "4d", 0, 0.2475, 0.6196], ["O", "4c", 0.2205, 0, 0.597], ["O", "4c", 0.2747, 0, 0.1435], ["O", "4d", 0, 0.2144, 0.3714], ["O", "4d", 0, 0.2824, 0.873]], "relaxed_in": "r²SCAN+U (U = 2.4 eV on Ni)", "starting_structure": "a guess, made by putting other elements into another crystal's structure, and relaxing or resizing it with learned potentials"}, "ground_state": {"method": "r²SCAN+U", "program": "dft", "energy_above_hull_meV_per_atom": 114, "band_gap_eV": 0.19, "magnetic_order": "ferrimagnetic"}, "notes_on_the_results": {"notes": ["With 1% less and more volume (steps of 0.01 in ln V), and the shape and atoms relaxed, in the same magnetic order, the pressure changes by +1.55 and −1.48 GPa, which is a bulk modulus of 152 GPa. Each 1% of volume changes a by 0.31%, b by 0.32% and c by 0.37%.", "The r²SCAN+U gap changes by +5 meV when squeezed and by −6 meV when stretched, so dE/d ln V is −0.50 eV and dE/dP is 3.3 meV per GPa.", "The least direct gap changes by +11 meV when squeezed and by −12 meV when stretched, so its dE/d ln V is −1.16 eV and its dE/dP is 7.6 meV per GPa.", "The integral of the spin density's size, which is 0.38 μB per atom, changes by −1.01% when squeezed and by +1.05% when stretched, so d ln m/d ln V is 1.03.", "A slope of under 1 eV in the volume is within the method's error, so even its sign is unsure.", "The remaining notes are on the crystal's structure and ground state.", "The crystal's relaxation began in space group F-43m with 13 atoms in the primitive cell, and didn't keep that symmetry.", "Another structure of this formula, one built by analogy with a form of Mn₅O₈, in space group C2/m, lies 31 meV per atom below the crystal."]}, "run_times": {"this_property": ["r²SCAN+U relaxation in a fixed cell, 6 runs (13 atoms, 300 k-points, spin-polarised): from 20 s (1 step) to 60 s (7 steps) on 16 vCPUs (AMD EPYC), summing to 3.9 min.", "r²SCAN+U single point with band energies, 3 runs (13 atoms, 300 k-points, bands at 177 k-points, spin-polarised): 28 to 30 s each on 16 vCPUs (AMD EPYC), summing to 86 s.", "Together these used 85 vCPU-minutes."]}}